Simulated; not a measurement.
{"formula": "CH2N4", "space_group": "P1", "property": "effective masses", "method": {"name": "r²SCAN+rVV10 without spin–orbit coupling or phonons, as the bare bands' conductivity masses, averaged over each edge's carriers at 300 K", "program": "The DFT code and BoltzTraP2 26.3.1"}, "notes": ["A carrier's mass is the harmonic mean over directions.", "The distance to the next band is the least at one k-point, among the states within 0.1 eV of the edge.", "Coordinates of k are in the reciprocal axes of the conventional cell.", "The remaining notes are on the crystal's structure and ground state.", "In a crystal of molecules, the gap in r²SCAN+rVV10 was typically 35 to 45% narrower than by G₀W₀ in our tests."], "caution": "Some of these results are doubtful; see the notes after them.", "structure": {"cell": {"a": 3.505, "b": 4.674, "c": 4.889, "alpha": 107.9, "beta": 107.6, "gamma": 98.49}, "sites": [["C", "1a", 0, 0, 0], ["H", "1a", 0.1217, 0.1305, 0.4937], ["H", "1a", 0.7945, 0.7685, 0.8949], ["N", "1a", 0.1347, 0.1655, 0.8563], ["N", "1a", 0.1579, 0.1718, 0.3014], ["N", "1a", 0.3786, 0.4423, 0.0782], ["N", "1a", 0.3929, 0.4483, 0.3467]], "relaxed_in": "r²SCAN+rVV10", "starting_structure": "a measured one from the Crystallography Open Database"}, "values": {"electron_mass_mₑ": 2.1, "electron_masses_by_direction_mₑ": {"at 18° from [111]": 1.3, "at 4° from [1−11]": 2.1, "at 22° from a": 4.8}, "electron_density_of_states_mass_mₑ": 2.2, "effective_density_of_conduction_states_at_300_K_per_cm3": 8.4e+19, "conduction_bottom_at": "zone-boundary point k = (0.5, 0, −0.5)", "distance_to_the_next_conduction_band_eV": 1.64, "hole_mass_mₑ": 6.6, "hole_masses_by_direction_mₑ": {"at 9° from [110]": 3.9, "at 3° from [101]": 9.3, "at 13° from [1−1−1]": 11}, "hole_density_of_states_mass_mₑ": 16, "effective_density_of_valence_states_at_300_K_per_cm3": 1.6e+21, "valence_top_at": "Γ", "distance_to_the_next_valence_band_eV": 0.07}, "ground_state": {"method": "r²SCAN+rVV10", "program": "dft", "energy_above_hull_meV_per_atom": 330, "magnetic_order": "none"}, "notes_on_the_results": {"notes": ["HSE06 puts the valence top at zone-boundary point k = (0, 0.5, −0.5), so the holes' masses may differ from these.", "The remaining notes are on the crystal's structure and ground state.", "Its volume ends 8% smaller than in the measured structure from which it began. The calculation leaves out thermal and zero-point expansion."], "on_the_method": {"known_error": "We have no test on crystals of molecules or on bands as narrow as its holes', whose masses depend strongly on the functional, and whose real carriers often hop as small polarons."}}, "run_times": {"this_property": ["r²SCAN+rVV10 single point with band energies, 4 runs (7 atoms, 144 k-points): from 5 s (bands at 307 k-points) to 7 s (bands at 320 k-points) on 16 vCPUs (AMD EPYC), summing to 24 s.", "r²SCAN+rVV10 single point with band energies, 2 runs (7 atoms, 144 k-points): 6 s (bands at 1 k-point) and 7 s (bands at 32 k-points) on 4 vCPUs (AMD EPYC).", "BoltzTraP2, band interpolation and Boltzmann transport (7 atoms, 4 bands, 687 irreducible k-points): 25 s on 4 vCPUs (AMD EPYC).", "Together these used 8.9 vCPU-minutes."]}}